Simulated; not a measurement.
{"step": "CNH2* → CNH* + H*", "face": "TiSi(210)", "about": "Part of a network of reactions for the thermal atomic layer deposition of TiSi on itself. The slab was cut from the crystal at rev-vdW-DF2's lattice (a = 6.520, b = 3.632, c = 4.994 Å), and is 8.2 Å thick, with its lowest 56% of atoms held and Si outermost. In rev-vdW-DF2 it had the lowest surface energy of 38 endings of 9 low-index faces that aren't polar, each in its smallest cell, at chemical potentials midway between those of the film's equilibria with its two neighbouring solids. In rev-vdW-DF2's tests of this slab with Cl, CO and an adatom, a finer k-mesh than the energies' moved an energy of adsorption by up to 0.005 eV (0.3%), a wider cell (where the site was the same) by 0.006 eV (0.4%), and more held layers by 0.03 eV (1.6%), where the percentages are of those energies' mean size.", "method": "Plane-wave PAW DFT in our DFT code. rev-vdW-DF2 made the structures and vibrations, from starts that learned potentials proposed, and r²SCAN+rVV10, optB88-vdW and RPBE are single points on those structures. optB88-vdW is close kin to rev-vdW-DF2, so their agreement shows little, and RPBE has no dispersion, so it binds large fragments too weakly. A star marks what is adsorbed. Each fragment is alone in its cell on a clean face, where a film that grows is crowded and rough. Energies are electronic, with no zero-point energy unless they say so. The slab is Ti32Si32, with its lowest 36 atoms held, in a cell of 0.97 nm² by 25 Å, with a dipole correction. Its k-mesh is 2×2 shifted for structures and 3×3 shifted for energies, which are extrapolated from a Gaussian smearing of 0.2 eV. Each energy had a search for lower electronic states. rev-vdW-DF2's also tested for a magnet, and the other methods have spin only where it found one. Wavenumbers are with the slab held still, so by the reduced mass the stretch of a bond to one of its atoms is too low, by up to about half where that atom is much the lighter. Reactants and products are each at their lowest found, and apart, from runs that aren't among those timed here. Atoms count as bonded within 1.22 times the sum of their covalent radii plus 0.1 Å, and hollows of different stacking aren't told apart.", "search": "The learned potential PET-MAD began 18 scans and 40 guesses with the bonds half made, and refined the lowest, which it also tried at 24 other places. Another learned potential climbed from 32 copies of the lowest tops. DFT tried 2 of the lowest paths, and a lower one may exist. Moves between sites and conformers are taken to be faster than the step. One calculator jumped between all these structures, which is the likely cause of any warning on its trajectory's energy.", "known_errors": ["Against 15 barriers of small molecules on Ru, Rh, Ir and NiAl, derived from measurements (three are those of functionals that match molecular beams, one of them RPBE), the mean absolute error was 0.41 eV (46% of the mean size) in rev-vdW-DF2, 0.50 (55%) in r²SCAN+rVV10, 0.35 (39%) in optB88-vdW and 0.16 (18%) in RPBE. On average rev-vdW-DF2 put the 7 from the gas 0.56 eV (77%) too low, the 5 splittings on the surface 0.29 eV (31%) too low and the 3 recombinations 0.28 eV (22%) too high. In rev-vdW-DF2, 29 differences between them of over 0.2 eV (0.87 on average) were 58% off, and 86% had the right sign. So rev-vdW-DF2 missed our pass mark (0.2 eV and 25%, with differences under 50% off and 85% right in sign). RPBE met it. Trends between faces are barely tested. No measured case had a halogen, a precursor or a large ligand, or was on Mo or a silicide.", "A random 162 steps were searched again on PET-MAD alone, about three times as hard and from another seed. In rev-vdW-DF2 its top was over 0.1 eV lower (about 14% of a typical barrier) in 24, and that much higher in 11. Only 10 of the lower ones were converged saddles that lead to the products, and those were at most 0.5 eV lower.", "As a test of the program alone, VASP made r²SCAN+rVV10 single points on the same structures for 1099 steps of smaller fragments without spin. Its barriers differed from our DFT code's by a mean 0.004 eV (0.6% of their mean size), and by at most 0.03."], "outcome": "The top is a saddle that was converged on DFT's forces, with a negative curvature along its mode. DFT relaxations from its two sides gave the structures before and after it. Those could stop at 0.05 eV/Å, so either may be a shelf and no true minimum.", "top_above_the_reactants_eV": {"rev-vdW-DF2": 1.11, "r²SCAN+rVV10": 1.22, "optB88-vdW": 1.16, "RPBE": 1.15, "range": "0.11 eV, 9% of their mean size (0.11 eV without RPBE)"}, "reaction_energy_eV": {"rev-vdW-DF2": 0.25, "r²SCAN+rVV10": 0.37, "optB88-vdW": 0.27, "RPBE": 0.45, "range": "0.20 eV, 60% of their mean size (0.12 eV without RPBE)", "signs": "agree"}, "rates": {"about": "By transition-state theory, at kT/h over the highest in free energy of the top and the two sides, with no tunnelling, diffusion or count of equivalent paths. Where two fragments meet, a constant is per site, and is to be multiplied by both coverages. The adsorbate's atoms vibrate harmonically on a rigid slab, with imaginary modes and those under 50 cm⁻¹ raised to that, which understates the entropy of what is loosely bound.", "°C": [200, 300, 400], "forward": {"rev-vdW-DF2_zero_point_change_to_the_top_eV": -0.24, "rev-vdW-DF2_prefactor_over_the_top_at_300_°C_per_s": "1.5e+13", "log10_rate_constant_per_s": {"rev-vdW-DF2": [3.8, 5.5, 6.7], "r²SCAN+rVV10": [2.6, 4.5, 5.9], "optB88-vdW": [3.3, 5.1, 6.4], "RPBE": [3.4, 5.2, 6.4], "range": [1.2, 1.0, 0.8], "range_without_RPBE": [1.2, 1.0, 0.8]}}, "backward": {"rev-vdW-DF2_zero_point_change_to_the_top_eV": -0.08, "rev-vdW-DF2_prefactor_over_the_top_at_300_°C_per_s": "2.0e+13", "log10_rate_constant_per_s": {"rev-vdW-DF2": [4.8, 6.3, 7.4], "r²SCAN+rVV10": [4.9, 6.4, 7.5], "optB88-vdW": [4.6, 6.2, 7.3], "RPBE": [6.5, 7.8, 8.7], "range": [1.9, 1.6, 1.4], "range_without_RPBE": [0.3, 0.2, 0.2]}}}, "in_rev-vdW-DF2": {"apart": {"CNH2*": "C to 1 Si and 2 Ti; N to 1 Ti", "CNH*": "C to 1 Si and 2 Ti; N to 2 Ti", "H*": "H to 1 Si and 2 Ti"}, "along_the_path": {"before": {"eV_against_the_top_on_the_structures_mesh": -1.04, "parting_N2–H4_Å": 1.02, "bonded": "C to 1 Si and 2 Ti; N to 1 Ti"}, "top": {"eV_against_the_top_on_the_structures_mesh": 0.0, "parting_N2–H4_Å": 1.52, "bonded": "C to 1 Si and 2 Ti; N to 1 Ti; H to 1 Ti"}, "after": {"eV_against_the_top_on_the_structures_mesh": -0.51, "parting_N2–H4_Å": 2.35, "bonded": "C to 1 Si and 2 Ti; N to 1 Ti; H to 1 Si and 2 Ti"}}, "at_the_top": {"bonds_to_the_slab_Å": {"C1–Si(s)": [2.02], "C1–Ti(s)": [2.03, 2.23], "N2–Ti(s)": [2.33], "H4–Ti(s)": [1.91]}, "own_bonds_Å": {"C1–N2": 1.32, "N2–H3": 1.03}, "bader_charge_e": -1.4, "bader_charges_e": {"C1": -0.52, "N2": -1.12, "H3": 0.37, "H4": -0.12}, "work_function_eV": {"clean": 4.59, "with_it": 4.52}, "d_band_centre_of_the_bonded_atoms_when_clean_eV": 1.05, "largest_move_of_a_slab_atom_Å": 0.16, "wavenumbers_cm-1": "1197i 187 282 322 379 441 539 656 1070 1307 1341 3282", "structure_Å": "C1 0.00 0.00 0.85; N2 1.00 -0.55 1.52; H3 0.81 -1.45 1.98; H4 2.32 -0.59 0.75; Ti(s) 1.21 -0.95 -0.77; Ti(s) -1.63 0.35 -0.31; Si(s) 0.50 1.77 0.01"}}, "run_times": ["a search for a fragment's poses with the learned potential PET-MAD (68 atoms): 160 s on 16 vCPUs (Intel Xeon).", "a search for a step's saddles with the learned potential PET-MAD (68 atoms): 662 s on 16 vCPUs (Intel Xeon).", "rev-vdW-DF2 search for a saddle and its ends in our DFT code, with the learned potential PET-MAD choosing the steps (68 atoms): 394 s on 16 vCPUs (AMD EPYC).", "rev-vdW-DF2 relaxation of a slab in our DFT code (64 atoms): 52 s on 16 vCPUs (Intel Xeon).", "rev-vdW-DF2 single point on a slab in our DFT code, with a search for lower electronic states, 3 runs (64 to 68 atoms): 60 to 565 s each on 16 vCPUs (AMD EPYC, Intel Xeon).", "r²SCAN+rVV10 single point on a slab in our DFT code, with a search for lower electronic states, 2 runs (64 to 68 atoms): 263 to 346 s each on 16 vCPUs (Intel Xeon).", "optB88-vdW single point on a slab in our DFT code, with a search for lower electronic states, 2 runs (64 to 68 atoms): 72 to 90 s each on 16 vCPUs (Intel Xeon).", "RPBE single point on a slab in our DFT code, with a search for lower electronic states, 2 runs (64 to 68 atoms): 32 to 38 s each on 16 vCPUs (Intel Xeon).", "searches for saddles and their ends with a learned potential, and not DFT (68 atoms): 16 s on one shared H100.", "rev-vdW-DF2 force constants of an adsorbate by finite differences in our DFT code (68 atoms): 402 s on 16 vCPUs (AMD EPYC)."]}